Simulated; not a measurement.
{"step": "Al(CH3CH(CH2)CH3)2(Cp)* → Al(CH3CH(CH2)CH3)2* + (Cp)*", "abbreviations": {"CH3CH(CH2)CH3": "isobutyl, C4H9", "Cp": "cyclopentadienyl, C5H5"}, "face": "NiAl(110)", "about": "Part of a network of reactions for the thermal atomic layer deposition of NiAl on itself. The slab was cut from the crystal at rev-vdW-DF2's lattice (a = 2.881 Å), and is 6.2 Å thick, with its lowest 50% of atoms held and Al and Ni outermost. In rev-vdW-DF2 it had the lowest surface energy of 8 endings of 5 low-index faces that aren't polar, each in its smallest cell, at chemical potentials midway between those of the film's equilibria with its two neighbouring solids. In rev-vdW-DF2's tests of this slab with Cl, CO and an adatom, a finer k-mesh than the energies' moved an energy of adsorption by up to 0.02 eV (1.2%), a wider cell (where the site was the same) by 0.01 eV (1.1%), and more held layers by 0.04 eV (2.9%), where the percentages are of those energies' mean size.", "method": "Plane-wave PAW DFT in our DFT code. rev-vdW-DF2 made the structures and vibrations, from starts that learned potentials proposed, and r²SCAN+rVV10, optB88-vdW and RPBE are single points on those structures. optB88-vdW is close kin to rev-vdW-DF2, so their agreement shows little, and RPBE has no dispersion, so it binds large fragments too weakly. A star marks what is adsorbed. Each fragment is alone in its cell on a clean face, where a film that grows is crowded and rough. Energies are electronic, with no zero-point energy unless they say so. The slab is Al56Ni56, with its lowest 56 atoms held, in a cell of 1.64 nm² by 25 Å, with a dipole correction. Its k-mesh is 2×2 shifted for structures and 3×3 for energies, which are extrapolated from a Gaussian smearing of 0.2 eV. Each energy had a search for lower electronic states. rev-vdW-DF2's also tested for a magnet, and the other methods have spin only where it found one. Wavenumbers are with the slab held still, so by the reduced mass the stretch of a bond to one of its atoms is too low, by up to about half where that atom is much the lighter. Reactants and products are each at their lowest found, and apart, from runs that aren't among those timed here. Free molecules and solids were relaxed in rev-vdW-DF2 too, in cells and meshes of their own, and each method has one cutoff for them and the slab. Atoms count as bonded within 1.22 times the sum of their covalent radii plus 0.1 Å, and hollows of different stacking aren't told apart.", "search": "The learned potential PET-MAD began 32 scans, and refined the lowest, which it also tried at 24 other places. Another learned potential climbed from 32 copies of the lowest tops. DFT tried 4 of the lowest paths, and a lower one may exist. Moves between sites and conformers are taken to be faster than the step. One calculator jumped between all these structures, which is the likely cause of any warning on its trajectory's energy.", "known_errors": ["Against 15 barriers of small molecules on Ru, Rh, Ir and NiAl, derived from measurements (three are those of functionals that match molecular beams, one of them RPBE), the mean absolute error was 0.41 eV (46% of the mean size) in rev-vdW-DF2, 0.50 (55%) in r²SCAN+rVV10, 0.35 (39%) in optB88-vdW and 0.16 (18%) in RPBE. On average rev-vdW-DF2 put the 7 from the gas 0.56 eV (77%) too low, the 5 splittings on the surface 0.29 eV (31%) too low and the 3 recombinations 0.28 eV (22%) too high. In rev-vdW-DF2, 29 differences between them of over 0.2 eV (0.87 on average) were 58% off, and 86% had the right sign. So rev-vdW-DF2 missed our pass mark (0.2 eV and 25%, with differences under 50% off and 85% right in sign). RPBE met it. Trends between faces are barely tested. No measured case had a halogen, a precursor or a large ligand, or was on Mo or a silicide.", "In all 26 whole reactions that were checked against tabulated enthalpies (of metal halides, carbonyls and RuO₄), all four methods put the way from the gaseous precursor to the film too far uphill, by a mean 1.6 to 1.9 eV a molecule (47% to 57% of the mean size). Their spread doesn't show this error, and how it's shared among the steps is unknown.", "A random 162 steps were searched again on PET-MAD alone, about three times as hard and from another seed. In rev-vdW-DF2 its top was over 0.1 eV lower (about 14% of a typical barrier) in 24, and that much higher in 11. Only 10 of the lower ones were converged saddles that lead to the products, and those were at most 0.5 eV lower.", "As a test of the program alone, VASP made r²SCAN+rVV10 single points on the same structures for 1099 steps of smaller fragments without spin. Its barriers differed from our DFT code's by a mean 0.004 eV (0.6% of their mean size), and by at most 0.03."], "outcome": "On the lowest proposed path DFT found no saddle, and its start relaxed straight to the products. The top is no stationary point: DFT relaxed it with its reacting coordinates held where PET-MAD's path was highest, and with springs on any other bond within the adsorbate that was about to part.", "top_above_the_reactants_eV": {"r²SCAN+rVV10": -0.18, "optB88-vdW": 0.04, "RPBE": -0.11}, "top_above_the_free_molecule_eV": {"r²SCAN+rVV10": -1.48, "optB88-vdW": -1.17, "RPBE": 0.78, "signs": "differ, but only by RPBE's"}, "reaction_energy_eV": {"rev-vdW-DF2": -0.69, "r²SCAN+rVV10": -0.85, "optB88-vdW": -0.54, "RPBE": -0.56, "range": "0.31 eV, 47% of their mean size (0.31 eV without RPBE)", "signs": "agree"}, "rates": {"about": "By transition-state theory, at kT/h over the highest in free energy of the top and the two sides, with no tunnelling, diffusion or count of equivalent paths. Where two fragments meet, a constant is per site, and is to be multiplied by both coverages. The adsorbate's atoms vibrate harmonically on a rigid slab, with imaginary modes and those under 50 cm⁻¹ raised to that, which understates the entropy of what is loosely bound.", "°C": [200, 300, 400], "forward": {"rev-vdW-DF2_zero_point_change_to_the_top_eV": 0.02, "rev-vdW-DF2_prefactor_over_the_top_at_300_°C_per_s": "1.0e+12", "log10_rate_constant_per_s": {"rev-vdW-DF2": [12.5, 12.4, 12.3], "r²SCAN+rVV10": [13.0, 13.1, 13.1], "optB88-vdW": [11.3, 11.4, 11.5], "RPBE": [12.9, 12.7, 12.6], "range": [1.7, 1.7, 1.6], "range_without_RPBE": [1.7, 1.7, 1.6]}}, "backward": {"rev-vdW-DF2_zero_point_change_to_the_top_eV": 0.05, "rev-vdW-DF2_prefactor_over_the_top_at_300_°C_per_s": "9.0e+11", "log10_rate_constant_per_s": {"rev-vdW-DF2": [4.9, 6.1, 6.9], "r²SCAN+rVV10": [3.6, 5.3, 6.5], "optB88-vdW": [5.2, 6.4, 7.2], "RPBE": [6.6, 7.6, 8.2], "range": [3.0, 2.3, 1.7], "range_without_RPBE": [1.6, 1.1, 0.7]}}, "from_the_gas": {"about": "Of an ideal gas that is trapped at every collision, and then either leaves or takes this step, on 15 sites a nm².", "collisions_per_site_and_s_at_10_Pa": [5600.0, 5100.0, 4700.0], "log10_chance_per_collision": {"rev-vdW-DF2": [0.0, 0.0, 0.0], "r²SCAN+rVV10": [0.0, 0.0, 0.0], "optB88-vdW": [0.0, 0.0, 0.0], "RPBE": [-15.7, -14.2, -13.1], "range": [15.7, 14.2, 13.1], "range_without_RPBE": [0.0, 0.0, 0.0]}}}, "in_rev-vdW-DF2": {"apart": {"Al(CH3CH(CH2)CH3)2(Cp)*": "Al to 1 Al and 1 Ni; C to 1 Ni; C to 1 Al", "Al(CH3CH(CH2)CH3)2*": "Al to 2 Al and 2 Ni", "(Cp)*": "C to 1 Ni (×2); C to 1 Al; C to 1 Al and 1 Ni (×2)"}, "along_the_path": {"top": {"eV_against_the_top_on_the_structures_mesh": 0.0, "parting_Al1–C28_Å": 3.13, "bonded": "Al to 1 Al and 1 Ni; C to 1 Ni (×3); C to 1 Al (×2)"}, "after": {"eV_against_the_top_on_the_structures_mesh": -0.34, "parting_Al1–C28_Å": 4.99, "bonded": "Al to 2 Al and 2 Ni; C to 1 Ni (×2); C to 1 Al and 1 Ni; C to 1 Al (×2)"}}, "at_the_top": {"bonds_to_the_slab_Å": {"Al1–Ni(s)": [2.35], "Al1–Al(s)": [3.13], "C28–Ni(s)": [2.12], "C30–Ni(s)": [2.22], "C32–Ni(s)": [2.15], "C34–Al(s)": [2.53], "C36–Al(s)": [2.47]}, "own_bonds_Å": {"Al1–C2": 2.01, "C2–C5": 1.54, "C5–C7": 1.53, "C5–C11": 1.53, "Al1–C15": 2.01, "C15–C18": 1.54, "C18–C20": 1.53, "C18–C24": 1.53, "C28–C30": 1.47, "C30–C32": 1.44, "C32–C34": 1.45, "C28–C36": 1.45, "C34–C36": 1.4}, "bader_charge_e": -0.07, "bader_charges_e": {"Al1": 1.99, "C2": -0.67, "C5": 0.09, "C7": 0.02, "C11": 0.03, "C15": -0.68, "C18": 0.09, "C20": 0.03, "C24": 0.02, "C28": -0.15, "C30": -0.22, "C32": -0.14, "C34": -0.17, "C36": -0.19}, "work_function_eV": {"clean": 4.87, "with_it": 4.31}, "d_band_centre_of_the_bonded_atoms_when_clean_eV": -1.54, "largest_move_of_a_slab_atom_Å": 0.24, "wavenumbers_cm-1": "25 30 41 49 64 70 78 86 94 103 120 124 125 135 177 190 238 246 248 259 264 289 304 336 339 362 377 413 422 552 556 560 566 631 643 725 746 753 774 806 808 811 854 864 893 897 929 933 937 940 956 969 997 1007 1027 1034 1044 1051 1072 1137 1142 1151 1154 1180 1183 1224 1264 1295 1297 1306 1307 1315 1345 1347 1355 1363 1364 1376 1384 1403 1425 1433 1434 1439 1446 1449 1451 1455 2839 2844 2885 2894 2906 2915 2918 2922 2923 2926 2972 2983 2985 2989 2991 2995 2998 3001 3009 3033 3104 3114 3130", "structure_Å": "Al1 0.00 0.00 2.13; C2 1.11 -1.27 3.22; H3 2.12 -0.87 2.98; H4 1.14 -2.30 2.82; C5 0.95 -1.30 4.75; H6 0.72 -0.28 5.12; C7 -0.19 -2.23 5.20; H8 -0.31 -2.21 6.29; H9 -1.15 -1.95 4.75; H10 0.03 -3.27 4.90; C11 2.27 -1.75 5.42; H12 2.18 -1.76 6.51; H13 2.54 -2.76 5.08; H14 3.09 -1.07 5.15; C15 -0.84 1.43 3.26; H16 0.09 1.74 3.81; H17 -1.12 2.32 2.67; C18 -1.95 1.13 4.29; H19 -1.87 0.09 4.64; C20 -1.81 2.03 5.53; H21 -1.87 3.09 5.24; H22 -2.61 1.83 6.26; H23 -0.85 1.86 6.03; C24 -3.33 1.32 3.67; H25 -3.49 2.38 3.39; H26 -3.46 0.74 2.74; H27 -4.14 1.03 4.36; C28 -2.47 -1.92 2.04; H29 -2.16 -1.04 2.63; C30 -3.92 -2.17 1.93; H31 -4.65 -1.42 2.26; C32 -4.15 -3.58 2.07; H33 -5.10 -4.02 2.37; C34 -2.87 -4.20 2.32; H35 -2.71 -5.25 2.54; C36 -1.87 -3.22 2.30; H37 -0.82 -3.38 2.54; Al(s) -1.98 1.04 -0.06; Ni(s) 0.39 0.19 -0.18; Ni(s) -1.94 -1.48 0.03; Ni(s) -4.43 -3.12 -0.01; Al(s) -1.91 -4.07 -0.01"}}, "notes": ["Whatever has over nine atoms other than H is in a wider cell than the rest. Each energy is taken against its own cell's clean slab.", "In RPBE the reactant lies above the free molecule at this structure, so that method's rates here mean little.", "No barrier was sought between the gas and its adsorbed state.", "In rev-vdW-DF2, r²SCAN+rVV10, RPBE the top lies below the reactants or the products, so the barrier is only the rise to the higher of those."], "run_times": ["a search for a fragment's poses with the learned potential PET-MAD (149 atoms): 1,976 s on 16 vCPUs (AMD EPYC).", "a search for a step's saddles with the learned potential PET-MAD (149 atoms): 1,351 s on 16 vCPUs (AMD EPYC).", "rev-vdW-DF2 search for a saddle and its ends in our DFT code, with the learned potential PET-MAD choosing the steps (149 atoms): 1,949 s on 16 vCPUs (AMD EPYC).", "rev-vdW-DF2 relaxation of a slab in our DFT code (112 atoms): 39 s on 16 vCPUs (AMD EPYC).", "rev-vdW-DF2 single point on a slab in our DFT code, with a search for lower electronic states, 3 runs (112 to 149 atoms): 30 to 550 s each on 16 vCPUs (AMD EPYC).", "r²SCAN+rVV10 single point on a slab in our DFT code, with a search for lower electronic states, 2 runs (112 to 149 atoms): 181 to 346 s each on 16 vCPUs (AMD EPYC).", "optB88-vdW single point on a slab in our DFT code, with a search for lower electronic states, 2 runs (112 to 149 atoms): 49 to 126 s each on 16 vCPUs (AMD EPYC).", "RPBE single point on a slab in our DFT code, with a search for lower electronic states, 2 runs (112 to 149 atoms): 39 to 107 s each on 16 vCPUs (AMD EPYC).", "searches for saddles and their ends with a learned potential, and not DFT (149 atoms): 25 s on one shared H100.", "rev-vdW-DF2 force constants of an adsorbate by finite differences in our DFT code, 7 runs (149 atoms): 1,050 to 1,650 s each on 16 vCPUs (AMD EPYC)."]}